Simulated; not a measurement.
{"formula": "RbVO(PO4)", "space_group": "P2_12_12_1", "property": "refractive index and optical absorption", "method": {"name": "r²SCAN+U by independent particles, moved to HSE06's gap, without excitons, local fields, phonons or spin–orbit coupling", "program": "dft", "known_error": "We have no test on magnets, and in our tests on 54 other crystals with direct gaps over 1.2 eV, it missed the refractive index measured below the gap by 3% on average."}, "notes": ["In a magnet one shift for all transitions is crude, and those within an ion's own shell, which colour many such crystals, are missing.", "The onsets share the error of HSE06's gap. In our tests on seven magnetic oxides of Ti or V, HSE06's gap was 0.9 to 2.2 eV wider than the measured one.", "The remaining notes are on the crystal's structure and ground state.", "A real form can lie above another if it is made at high pressure or temperature. DFT can also misrank two forms, as r²SCAN puts rutile above anatase, and hcp Co above bcc.", "r²SCAN+U can choose the wrong magnetic order, or give one to a crystal that really has none.", "A U can give moments to a compound with one d electron that really has none, as it does the metal SrVO₃, and VO₂, whose ions really pair."], "caution": "The crystal's structure or ground state is in some doubt; see the notes after the results.", "structure": {"cell": {"a": 7.622, "b": 7.925, "c": 8.335}, "sites": [["Rb", "4a", 0.1204, 0.045, 0.2725], ["V", "4a", 0.1119, 0.4625, 0.621], ["P", "4a", 0.1249, 0.3197, 0.9036], ["O", "4a", 0.0203, 0.93, 0.6752], ["O", "4a", 0.0619, 0.1405, 0.9352], ["O", "4a", 0.0682, 0.3318, 0.4811], ["O", "4a", 0.1886, 0.3933, 0.0639], ["O", "4a", 0.232, 0.669, 0.272]], "relaxed_in": "r²SCAN+U (U = 1 eV on V)", "starting_structure": "a measured one from the Crystallography Open Database"}, "values": {"refractive_index_at_long_wavelengths": 1.65, "electronic_permittivity": 2.72, "refractive_index_at_589_nm": 1.67, "refractive_index_at_589_nm_by_polarisation": {"along a": 1.6, "along b": 1.68, "along c": 1.73}, "birefringence_at_long_wavelengths": 0.127, "birefringence_at_589_nm": 0.136, "abbe_number": 47, "onset_of_direct_absorption_at_1_per_μm_eV": 4.45, "onset_above_band_gap_eV": 0.07, "onset_of_direct_absorption_at_10_per_μm_eV": 6.38, "direct_absorption_at_589_nm_per_μm": 0, "efficiency_of_an_ideal_solar_cell_0.5_μm_thick_by_direct_absorption_percent": 0.0}, "ground_state": {"method": "r²SCAN+U", "program": "dft", "energy_above_hull_meV_per_atom": 22, "magnetic_order": "ferromagnetic", "kind_of_order_is_decided_in_this_method": false}, "notes_on_the_results": {"notes": ["Every transition is moved up by 1.68 eV, which makes the least direct gap 4.39 eV, as in HSE06. That is also its band gap.", "The transition across r²SCAN+U's least direct gap, at Γ, is weak: its Kane energy 2|p|²/m is 0.01 eV, as a mean over polarisations (0.04 along a, 0.00 along b and 0.00 along c). The first transition at that point whose mean Kane energy is 1 eV or more lies 2.92 eV higher.", "The polarisations' onsets lie close together: their spread, from where one reaches 1 per μm to where all do, is 0.04 eV.", "Up to 11 eV, the mean ε₂, smoothed, has peaks of 0.22 at 5.5 eV, 0.77 at 6.5 eV, 2.5 at 7.4 eV and 2.7 at 8.4 eV.", "The remaining notes are on the crystal's structure and ground state.", "The crystal lies 22 meV per atom above another structure of this formula, one built by analogy with a form of RbTiPO₅, in space group Pna2_1.", "The magnetic order is undecided, since the lowest states are too close to rank with confidence.", "The gap depends on the order: in r²SCAN+U and on the same k-points, another state, with opposed spins and no net moment, has a gap that is 0.08 eV wider."]}, "run_times": {"this_property": ["HSE06 single point with band energies (32 atoms, 3×3×3 k-mesh, bands at 7 k-points, spin-polarised): 3.2 min on 16 vCPUs (AMD EPYC).", "r²SCAN+U single point with independent-particle optics, 2 runs (32 atoms, 96 k-points, spin-polarised): 1.9 min (1 k-point for the optics, 73 empty bands) and 31 min (124 empty bands) on 16 vCPUs (AMD EPYC).", "Together these used 9.7 vCPU-hours."]}}